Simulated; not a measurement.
{"formula": "CaAg2SiS4", "space_group": "I222", "property": "refractive index and optical absorption", "method": {"name": "r²SCAN by independent particles, moved to HSE06's gap, without excitons, local fields, phonons or spin–orbit coupling", "program": "dft", "known_error": "In our tests on 54 crystals with direct gaps over 1.2 eV, it missed the refractive index measured below the gap by 3% on average, while Abbe numbers were about a quarter too high, and absorption near the edge was often only half the measured."}, "notes": ["The onsets share the error of HSE06's gap. In our tests on 80 compounds of Cu or Ag, HSE06 missed the measured gap by 0.35 eV on average, and was usually too narrow.", "Coordinates of k are in the reciprocal axes of the conventional cell.", "The remaining notes are on the crystal's structure and ground state.", "r²SCAN puts Cu's and Ag's filled d levels too high, so such a compound's gap is typically 0.6 to 1.1 eV too narrow, and can close."], "caution": "Some of these results are doubtful; see the notes after them.", "values": {"refractive_index_at_long_wavelengths": 2.41, "electronic_permittivity": 5.8, "refractive_index_at_589_nm": 2.55, "refractive_index_at_589_nm_by_polarisation": {"along a": 2.62, "along b": 2.43, "along c": 2.59}, "birefringence_at_long_wavelengths": 0.158, "birefringence_at_589_nm": 0.191, "abbe_number": null, "onset_of_direct_absorption_at_1_per_μm_eV": 2.89, "onset_above_band_gap_eV": 1.42, "onset_of_direct_absorption_at_10_per_μm_eV": 3.54, "direct_absorption_at_589_nm_per_μm": 0.036, "efficiency_of_an_ideal_solar_cell_0.5_μm_thick_by_direct_absorption_percent": 4.3}, "structure": {"cell": {"a": 6.815, "b": 7.096, "c": 7.027}, "sites": [["Ag", "4g", 0, 0.2876, 0], ["Ca", "2b", 0.5, 0, 0], ["Si", "2c", 0, 0, 0.5], ["S", "8k", 0.1801, 0.1734, 0.3242]], "relaxed_in": "r²SCAN", "starting_structure": "a calculated one, made by putting other elements into a structure from the Materials Project or the Crystallography Open Database and relaxing it with the learned potential PET-OMat"}, "ground_state": {"method": "r²SCAN", "program": "dft", "energy_above_hull_meV_per_atom": 32, "magnetic_order": "none"}, "notes_on_the_results": {"notes": ["Every transition is moved up by 0.63 eV, which makes the least direct gap 2.04 eV, as in HSE06. The band gap in HSE06 is 1.47 eV, and without phonons nothing is absorbed between the two.", "The transition across r²SCAN's least direct gap, at the zone-boundary point k = (0, 1, 0), is weak: its Kane energy 2|p|²/m is 0.04 eV, as a mean over polarisations (0.00 along a, 0.12 along b and 0.00 along c). The first transition at that point whose mean Kane energy is 1 eV or more lies 1.71 eV higher.", "Direct absorption that is under 1 per μm, but can still matter in a thick piece, begins at the least direct gap of 2.04 eV.", "Some polarisation reaches 1 per μm at 2.82 eV, and at 2.99 eV all of them do, a spread of 0.17 eV. By axis, it is first reached at 2.82 eV along a, 2.99 eV along b and 2.93 eV along c.", "Up to 9 eV, the mean ε₂, smoothed, has peaks of 8.0 at 5.3 eV and 8.0 at 6.3 eV.", "Light of 589 nm lies above the direct gap, so the index there is the real part of a complex one, which we haven't tested and which can change fast with the wavelength. The mean index rises by 0.1266 from 656 to 486 nm, for an Abbe number of 12.3, which doesn't count, since the crystal absorbs at or near those wavelengths.", "Sunlight (AM1.5G) offers 30.0 mA/cm² above the band gap of 1.47 eV, of which a film 500 nm thick on a mirror, with no reflection at its front, absorbs 4.1 by direct transitions. With only the radiative loss of a perfect absorber with that gap, a film's efficiency would be 4.3%. With so indirect a gap a real film also absorbs with a phonon's help, as silicon does, and could be far more efficient."]}, "run_times": {"this_property": ["HSE06 single point (8 atoms, 108 k-points): 17 s on 16 vCPUs (AMD EPYC).", "r²SCAN single point with independent-particle optics, 2 runs (8 atoms, 192 k-points): 15 s (1 k-point for the optics, 17 empty bands) and 5.7 min (38 empty bands) on 4 vCPUs (AMD EPYC).", "Together these used 28 vCPU-minutes."]}}